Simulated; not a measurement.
{"formula": "Na4ScIn3S8", "space_group": "R-3m", "property": "band gap", "method": {"name": "HSE06, without phonons or spin–orbit coupling, but for the values that name the coupling", "program": "dft", "known_error": "In our tests on 150 semiconductors to which it gave 1 to 4 eV, HSE06 missed the measured gap by 0.3 eV on average, and was up to about 1 eV too narrow in ionic ones."}, "notes": ["Whether the gap is direct is left open, since the calculated cell is nearly 4 copies of a smaller one, whose bands it folds together."], "structure": {"cell": {"a": 7.618, "c": 19.878}, "sites": [["Na", "3a", 0, 0, 0], ["Na", "9e", 0.5, 0, 0], ["Sc", "3b", 0, 0, 0.5], ["In", "9d", 0.5, 0, 0.5], ["S", "6c", 0, 0, 0.2392], ["S", "18h", 0.1648, 0.8352, 0.5735]], "relaxed_in": "r²SCAN", "starting_structure": "a calculated one from the Alexandria database"}, "values": {"band_gap_eV": 2.61, "gap_type": null, "least_direct_gap_eV": null, "band_gap_with_spin_orbit_eV": 2.6}, "ground_state": {"method": "r²SCAN", "program": "dft", "energy_above_hull_meV_per_atom": 14, "band_gap_eV": 2.08, "magnetic_order": "none"}, "notes_on_the_results": {"notes": ["The gap with spin–orbit coupling is HSE06's, less the 0.01 eV that the coupling takes from the gap in r²SCAN on this structure."]}, "run_times": {"this_property": ["HSE06 single point with band energies (16 atoms, 3×3×3 k-mesh, bands at 5 k-points): 21 s on 16 vCPUs (Intel Xeon).", "r²SCAN+SOC single point with band energies (16 atoms, 3×3×3 k-mesh, with a search for the band edges over many further k-points): 8 s on 16 vCPUs (AMD EPYC).", "Together these used 7.7 vCPU-minutes.", "Of these, the runs added for a study of the band edges with spin–orbit coupling (methods run: r²SCAN+SOC) used 2.1 vCPU-minutes.", "A calculation may also rest on runs that weren't added for it."]}}